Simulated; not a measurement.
{"fragment": "CN", "formula": "CN", "face": "tetragonal WSi₂(112)", "about": "Part of a network of reactions for the thermal atomic layer deposition of WSi2 on itself. The slab was cut from the crystal at rev-vdW-DF2's lattice (a = 3.226, c = 7.858 Å), and is 8.4 Å thick, with its lowest 57% of atoms held and Si outermost. In rev-vdW-DF2 it had the lowest surface energy of 19 endings of 9 low-index faces that aren't polar, each in its smallest cell, at chemical potentials midway between those of the film's equilibria with its two neighbouring solids. In rev-vdW-DF2's tests of this slab with Cl, CO and an adatom, a finer k-mesh than the energies' moved an energy of adsorption by up to 0.005 eV (0.3%), a wider cell (where the site was the same) by 0.04 eV (2.4%), and more held layers by 0.09 eV (5.5%), where the percentages are of those energies' mean size. Its outer atoms shift off their symmetric places, in patterns that lie within 0.02 eV a cell of one another. The film is taken to be this form of the crystal, though it may grow in another, or be amorphous.", "method": "Plane-wave PAW DFT. rev-vdW-DF2 made the structures and vibrations, from starts that learned potentials proposed, and r²SCAN+rVV10, optB88-vdW and RPBE are single points on those structures. optB88-vdW is close kin to rev-vdW-DF2, so their agreement shows little, and RPBE has no dispersion, so it binds large fragments too weakly. A star marks what is adsorbed. Each fragment is alone in its cell on a clean face, where a film that grows is crowded and rough. Energies are electronic, with no zero-point energy unless they say so. The slab is W24Si60, with its lowest 48 atoms held, in a cell of 1.24 nm² by 25 Å, with a dipole correction. Its k-mesh is 2×2 shifted for structures and 3×3 for energies, which are extrapolated from a Gaussian smearing of 0.2 eV. Each energy had a search for lower electronic states. rev-vdW-DF2's also tested for a magnet, and the other methods have spin only where it found one. Free molecules and solids were relaxed in rev-vdW-DF2 too, in cells and meshes of their own, and each method has one cutoff for them and the slab. Atoms count as bonded within 1.22 times the sum of their covalent radii plus 0.1 Å, and hollows of different stacking aren't told apart. Wavenumbers are with the slab held still, so by the reduced mass the stretch of a bond to one of its atoms is too low, by up to about half where that atom is much the lighter.", "search": "The learned potential PET-MAD relaxed 40 starts, which were made by docking it at random sites. It then tried 16 changes to the lowest. Another learned potential relaxed 48 more starts. DFT relaxed 5 of the proposed structures.", "known_errors": ["Against 9 binding energies of H, O and small molecules on Ru, Rh and Ir, derived from measurements, the mean absolute error was 0.33 eV (29% of the mean size) in rev-vdW-DF2, 0.49 (43%) in r²SCAN+rVV10, 0.33 (29%) in optB88-vdW and 0.29 (25%) in RPBE. In rev-vdW-DF2, all of them were too strong. RPBE's error is mostly that of NH₃ and two alkanes, which it binds too weakly or not at all. In rev-vdW-DF2, 7 differences between them of over 0.2 eV (0.61 on average) were 25% off, and 100% had the right sign. So rev-vdW-DF2 missed our pass mark (0.2 eV and 25%, with differences under 50% off and 85% right in sign). Trends between faces are barely tested. No measured case had a halogen, a precursor or a large ligand, or was on Mo or a compound.", "A random 75 early fragments were searched again, about three times as hard and from another seed. In rev-vdW-DF2 that found a state over 0.1 eV lower (3% of a mean formation energy) in 6 of them, by at most 0.8 eV. The larger ones among them had had about 50 to 65 starts on PET-MAD, where later ones have 112."], "formation_energy_eV": {"reaction": "CH4(g) + NH3(g) → CN* + 3.5 H2(g)", "rev-vdW-DF2": 2.28, "r²SCAN+rVV10": 2.54, "optB88-vdW": 2.11, "RPBE": 2.48, "range": "0.43 eV, 18% of their mean size (0.43 eV without RPBE)", "signs": "agree"}, "in_rev-vdW-DF2": {"bonded": "C to 1 Si", "bonds_to_the_slab_Å": {"C1–Si(s)": [1.86]}, "own_bonds_Å": {"C1–N2": 1.17}, "bader_charge_e": -0.85, "bader_charges_e": {"C1": 0.26, "N2": -1.11}, "work_function_eV": {"clean": 4.63, "with_it": 5.4}, "largest_move_of_a_slab_atom_Å": 0.08, "poses_and_their_eV_above_it_on_the_structures_mesh": [["C to 1 Si", 0.0], ["N to 1 Si", 0.26], ["C to 1 Si and 1 W; N to 1 Si", 0.27]], "structure_Å": "C1 0.00 0.00 1.93; N2 -0.03 0.06 3.09; Si(s) 0.10 -0.02 0.08"}, "run_times": ["a search for a fragment's poses with the learned potential PET-MAD (86 atoms): 171 s on 16 vCPUs (AMD EPYC).", "relaxations with a learned potential, and not DFT (86 atoms): 7 s on one shared H100.", "rev-vdW-DF2 relaxation of a slab, 6 runs (84 to 86 atoms): 26 to 218 s each on 16 vCPUs (AMD EPYC, Intel Xeon).", "rev-vdW-DF2 single point on a slab, with a search for lower electronic states, 3 runs (84 to 86 atoms): 16 to 358 s each on 16 vCPUs (AMD EPYC, Intel Xeon).", "r²SCAN+rVV10 single point on a slab, with a search for lower electronic states, 2 runs (84 to 86 atoms): 82 to 204 s each on 16 vCPUs (AMD EPYC, Intel Xeon).", "optB88-vdW single point on a slab, with a search for lower electronic states, 2 runs (84 to 86 atoms): 29 to 76 s each on 16 vCPUs (AMD EPYC, Intel Xeon).", "RPBE single point on a slab, with a search for lower electronic states, 2 runs (84 to 86 atoms): 19 to 50 s each on 16 vCPUs (AMD EPYC, Intel Xeon).", "rev-vdW-DF2 force constants of an adsorbate by finite differences in the DFT code (86 atoms): 237 s on 16 vCPUs (AMD EPYC)."]}